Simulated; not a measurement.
{"formula": "Ag3ReBr2Cl6", "space_group": "C2/m", "property": "magnetic ordering temperature, exchange couplings and magnons", "method": {"name": "r²SCAN linear response, with a classical Monte Carlo", "program": "The DFT code and UppASD 6.0.2"}, "notes": ["These values belong to the calculated collinear order, which may well not be the real one, and another order would have others.", "The spins are turned slightly, with all the electrons free to relax, and the energy is mapped on E = −Σ J e·e over pairs of unit vectors, so a positive J favours parallel spins.", "The Curie–Weiss temperature is much rougher than an ordering temperature, and can have the wrong sign where couplings compete.", "A coupling's neighbours are the number of such pairs that an atom of its first site has, on average.", "The values leave out spin–orbit coupling.", "The remaining notes are on the crystal's structure and ground state.", "Without a U, r²SCAN+rVV10 can turn an insulating oxide or halide with moments into a metal.", "The magnetic orders were compared without spin–orbit coupling, which is strong on Re, and can change which is lowest.", "r²SCAN+rVV10 can give a metal moments that are too large, or that the real one lacks, and can choose the wrong order."], "caution": "Some of these results are doubtful; see the notes after them.", "values": {"curie_temperature_K": 172, "mean_field_temperature_K": 227, "curie_weiss_temperature_K": 227, "model_keeps_the_order": true, "magnon_bandwidth_meV": 98, "spin_wave_stiffness_meV_Å2": 512, "exchange_stiffness_pJ_per_m": 1.4, "mean_spins_with_what_they_induce_μB": {"Re": 2.0}, "chief_couplings": [{"pair": "Re–Re", "distance_Å": 5.7, "neighbours": 2, "J_meV": 2.9}, {"pair": "Re–Re", "distance_Å": 7.22, "neighbours": 2, "J_meV": 2.5}, {"pair": "Re–Re", "distance_Å": 7.91, "neighbours": 4, "J_meV": 9.9}, {"pair": "Re–Re", "distance_Å": 9.2, "neighbours": 4, "J_meV": 0.9}, {"pair": "Re–Re", "distance_Å": 9.52, "neighbours": 4, "J_meV": 0.9}]}, "structure": {"cell": {"a": 14.086, "b": 7.224, "c": 5.703, "beta": 93.25}, "sites": [["Ag", "2a", 0, 0, 0], ["Ag", "4f", 0.25, 0.25, 0.5], ["Re", "2d", 0, 0.5, 0.5], ["Br", "4i", 0.1813, 0, 0.2073], ["Cl", "4i", 0.3734, 0, 0.7447], ["Cl", "8j", 0.0775, 0.2687, 0.7275]], "relaxed_in": "r²SCAN+rVV10", "starting_structure": "a calculated one from the Alexandria database"}, "ground_state": {"method": "r²SCAN+rVV10", "program": "dft", "energy_above_hull_meV_per_atom": 0, "magnetic_order": "ferromagnetic"}, "notes_on_the_results": {"notes": ["An oxide or a halide without a gap is often a false metal, whose couplings can be far from the real crystal's.", "In this calculation it is a metal.", "All of one atom's couplings add up to: Re +58.8 meV. The model fades them out between 12 and 24 Å, and each sum is of the faded ones, though the chief couplings are given whole.", "In the model this order is stable against every small turn, so no spiral, canting or other order lies lower.", "The magnons are from linear spin-wave theory without anisotropy. Their stiffness is the geometric mean of three principal values that run from 200 to 1200 meV Å². The higher magnons would be broadened by the electrons' spin flips.", "The response is on a k-mesh of 384 points, with a smearing of 0.1 eV.", "A metal's distant couplings converge slowly. In our test on 142 metals of up to 16 atoms, by the force theorem, a k-mesh 1.5 times as fine, with the couplings faded out by 36 Å, changed the mean-field temperature by a median 1%. It changed those stiffnesses and magnon speeds that we would give as values by a median 3%, and one in ten by over 14%, and it reversed the order's stability against small turns in 9 of the metals.", "The remaining notes are on the crystal's structure and ground state.", "The ground state's Fermi level lies about 0.5 eV below a gap of about 0.5 eV, with 1 hole between them for every 12 atoms."]}, "run_times": {"this_property": ["r²SCAN single point (12 atoms, 50 k-points, spin-polarised, light settings): 19 s on 4 vCPUs (Intel Xeon).", "r²SCAN single point with exchange couplings (12 atoms, 384 k-points, spin-polarised): 13 min on 8 vCPUs (Intel Xeon).", "UppASD, classical Heisenberg Monte Carlo temperature scan with the model's ground state and spin waves (1 spin and 104 couplings per cell, supercells of some thousands of spins): 2.0 min on 2 vCPUs (AMD EPYC).", "Together these used 1.8 vCPU-hours."]}}